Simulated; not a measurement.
{"formula": "FrSbO(OH)4", "space_group": "P-1", "property": "Mössbauer parameters", "of": {"nucleus": "121Sb"}, "method": {"name": "r²SCAN", "program": "dft", "known_error": "In our tests its isomer shifts missed 16 measured ones by 0.5 mm/s on average, and its quadrupole couplings missed 83 measured ones of various elements, three of them Sb's, by 10% in the median."}, "notes": ["The parameters are for atoms at rest. Velocities are for the γ ray of 37.13 keV. The coupling is eQVzz, for the ground level's tabulated quadrupole moment Q of −543 mb (Stone, IAEA, INDC(NDS)-0833, 2021).", "The isomer shift is against InSb, from the density at the nucleus by a straight line that is fitted to the measured shifts of 16 sites. In our tests that line put InSb itself at +0.47 mm/s, and not at zero. How well it ranks similar crystals hasn't been tested.", "Spin–orbit coupling is left out, which can move the gradients at and beside Sb. In our tests it moved some heavy elements' by next to nothing, and Bi's in Bi₂Se₃ by over half.", "Where the asymmetry is near 1, the signs and Vzz's axis say little.", "The remaining notes are on the crystal's structure and ground state.", "Nearly all the compounds of Fr from which the hull is built are copies of like elements' compounds, so a missing competing phase is likelier than usual.", "The gap in r²SCAN is typically 20 to 30% too narrow, by our tests."], "values": {"sites": {"Sb": {"isomer_shift_mm_per_s": 8.15, "quadrupole_coupling_mm_per_s": -2.22, "Vzz_1e21_V_per_m2": 5.05, "asymmetry": 0.89, "Vzz_axis": "towards a neighbouring O"}}}, "structure": {"cell": {"a": 6.631, "b": 6.649, "c": 7.553, "alpha": 88.82, "beta": 109.73, "gamma": 113.04}, "sites": [["Fr", "2i", 0.1661, 0.0062, 0.2897], ["Sb", "2i", 0.4579, 0.6271, 0.139], ["O", "2i", 0.2196, 0.5472, 0.261], ["O", "2i", 0.2511, 0.7261, 0.9303], ["O", "2i", 0.3196, 0.3259, 0.9973], ["O", "2i", 0.3382, 0.4614, 0.6363], ["O", "2i", 0.3757, 0.0698, 0.7296], ["H", "2i", 0.0873, 0.6189, 0.8749], ["H", "2i", 0.2836, 0.5514, 0.6909], ["H", "2i", 0.2785, 0.5162, 0.3917], ["H", "2i", 0.3465, 0.9579, 0.8159]], "relaxed_in": "r²SCAN", "starting_structure": "a guess, made by putting other elements into another crystal's structure, with its cell estimated from like compounds, by learned potentials and a fit to DFT's volumes"}, "ground_state": {"method": "r²SCAN", "program": "dft", "energy_above_hull_meV_per_atom": 0, "magnetic_order": "none"}, "notes_on_the_results": {"notes": ["By Löwdin's projections, Sb's valence shell holds 0.99 s and 1.75 p electrons, of which the p orbital along the axis of Vzz holds 0.58 electrons, and the two across it 0.58 each on average. These counts move charge from anions to cations, so they compare only between sites with like neighbours, and to about 0.03 electron. In our tests an imbalance of under 0.2 electron followed the gradient poorly. In a few test crystals an s electron was worth about −19 mm/s of shift, and a p electron +1."]}, "run_times": {"this_property": ["r²SCAN single point with electric field gradients (22 atoms, 150 k-points): 22 s on 16 vCPUs (Intel Xeon).", "r²SCAN single point (22 atoms, 150 k-points): 37 s on 16 vCPUs (Intel Xeon).", "Together these used 16 vCPU-minutes."]}}